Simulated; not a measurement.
{"formula": "CrFe2B4", "space_group": "Immm", "property": "magnetocrystalline anisotropy and orbital moments", "method": {"name": "r²SCAN with spin–orbit coupling, in the projected form, by second variation, summed by tetrahedra", "program": "dft", "known_error": "On 20 ferromagnetic metals in our tests, given their measured structures and orders, it had the measured easy direction for 16 and the anisotropy constant within a factor of two for 10, but another order can reverse its sign. r²SCAN has no unique form for spins that can tilt. On 60 random magnets with small cells, in the DFT code but with smearing, older PAW data and coarser k-meshes, the spin–orbit part in its multicollinear form, which we trust less, differed from the projected form's by a median of 21%, and had the other sign for 6. In the projected form, second variation came within 10% of self-consistent runs for 56 of the 58 of those that had both."}, "notes": ["In the calculated order, spins are opposed in all of the Fe–Fe pairs at 2.66 Å and in all of the Cr–Fe pairs at 2.73 Å. The real crystal's pattern can be another.", "The anisotropy is for 0 K, and includes the dipolar energy. We haven't tested the orbital moments against measurements.", "The remaining notes are on the crystal's structure and ground state.", "r²SCAN puts the magnetic metals Cr, Fe and Co too low in energy beside many of their compounds, so one that has been made can seem unstable, most of all where that element is among its competing phases.", "r²SCAN can give a metal moments that are too large, or that the real one lacks, and can choose the wrong order."], "caution": "Some of these results are doubtful; see the notes after them.", "structure": {"cell": {"a": 2.989, "b": 2.954, "c": 12.474}, "sites": [["Cr", "2a", 0, 0, 0], ["Fe", "4j", 0.5, 0, 0.3157], ["B", "4i", 0, 0, 0.4317], ["B", "4j", 0.5, 0, 0.1463]], "relaxed_in": "r²SCAN", "starting_structure": "a calculated one, made by putting other elements into a structure from the Materials Project or the Crystallography Open Database and relaxing it with the learned potential PET-OMat"}, "values": {"anisotropy_constant_MJ_per_m3": 0.084, "anisotropy_energy_meV_per_magnetic_atom": 0.0097, "easy_axis": "a", "hard_axis": "c", "direction_is_clear_of_the_k_point_error": true, "orbital_moments_μB": {"spins along a": {"Cr": -0.005, "Fe": 0.032}, "spins along b": {"Cr": 0.001, "Fe": 0.018}}}, "ground_state": {"method": "r²SCAN", "program": "dft", "energy_above_hull_meV_per_atom": 10, "magnetic_order": "antiferromagnetic"}, "notes_on_the_results": {"notes": ["Spin–orbit coupling is added to the collinear state by second variation. In r²SCAN the spin moments within atomic spheres are Cr ±1.65, Fe ±1.65 μB. The magnetic atoms are taken to be those of Cr and Fe.", "The easiest direction is a. Spins along b cost 0.0097 meV per magnetic atom more, and along c, the hardest, 0.0266. The barrier between the first two is K = 0.084 MJ/m³, to within about 0.041 from the k-points and how they are summed.", "In meV per magnetic atom, the energy along b less that along a is made of −0.0040 from spin–orbit coupling in second variation with smearing, +0.0095 from removing the smearing and +0.0042 from the dipolar fields between the atoms (without a sample's shape). Half the change in each element's spin–orbit energy is Cr +0.0097, Fe −0.0139, B +0.0000. That splits what two elements cause together equally between them, and would add up to the first part if second order were exact. The shares leave out what removing the smearing adds, so they are at best a rough guide to which element causes the anisotropy.", "Orbital moments are means over a site's atoms, projected on orthogonalised (Löwdin) atomic orbitals, in second variation, and positive where parallel to the atom's spin.", "The elements' parts nearly cancel, so second variation may be far off a self-consistent result.", "The dipolar part is summed over the spin density of the run without spin–orbit coupling. It leaves out each atom's field on itself, taking an atom to be all the points that lie nearest to it. With touching spheres as the atoms, it would be +0.0034 meV per magnetic atom, in place of +0.0042.", "In its projected form, r²SCAN sees the spin density only along the direction that is being tested, so a tilt of the spins away from that direction has no exchange field.", "The finest k-mesh has 2,880 points. The directions' energies are summed on it by tetrahedra, which have no smearing but converge more slowly with the k-mesh. The density, the spin and orbital moments and the elements' shares have a Gaussian smearing of 0.1 eV. The PAW data and the cutoff, of 561 eV, are the defaults of the DFT code."]}, "run_times": {"this_property": ["r²SCAN single point (14 atoms, 360 k-points, spin-polarised): 36 s on 4 vCPUs (Intel Xeon).", "NumPy and SciPy, dipolar sum over the spin density: 8 s on 4 vCPUs (Intel Xeon).", "r²SCAN single point with force-theorem magnetic anisotropy, continued from the converged state (14 atoms, 360 k-points, 2,880-point k-mesh for the non-self-consistent bands, spin-polarised): 4.6 min on 4 vCPUs (Intel Xeon).", "Together these used 21 vCPU-minutes."]}}